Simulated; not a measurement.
{"formula": "FrTl5Br6", "space_group": "C2/m", "property": "effective masses", "method": {"name": "r²SCAN+rVV10 without spin–orbit coupling or phonons, as the bare bands' conductivity masses, averaged over each edge's carriers at 300 K", "program": "The DFT code and BoltzTraP2 26.3.1", "known_error": "Without spin–orbit coupling, masses in compounds of Tl, Pb, Bi, Po or At can be far off, and in our tests on two lead chalcogenides were about four times the measured ones or more."}, "notes": ["A carrier's mass is the harmonic mean over directions.", "The distance to the next band is the least at one k-point, among the states within 0.1 eV of the edge.", "Spin–orbit coupling on its heavy atoms can change the masses markedly.", "Coordinates of k are in the reciprocal axes of the conventional cell.", "The remaining notes are on the crystal's structure and ground state.", "Nearly all the compounds of Fr from which the hull is built are copies of like elements' compounds, so a missing competing phase is likelier than usual.", "Without spin–orbit coupling, the gap in r²SCAN+rVV10 of a halide of Tl or Pb is typically about 10% too narrow.", "With spin–orbit coupling a gap in r²SCAN+rVV10 is usually too narrow, so it needn't be nearer the real one than the gap without."], "values": {"electron_mass_mₑ": 0.53, "electron_masses_by_direction_mₑ": {"at 7° from c": 0.45, "along b": 0.56, "at 7° from the normal to the bc plane": 0.62}, "electron_density_of_states_mass_mₑ": 0.59, "effective_density_of_conduction_states_at_300_K_per_cm3": 1.1e+19, "conduction_bottom_at": "zone-boundary point k = (0, 1, 0)", "distance_to_the_next_conduction_band_eV": 0.4, "hole_mass_mₑ": 1.0, "hole_masses_by_direction_mₑ": {"at 6° from [101]": 0.62, "at 6° from [10−1]": 1.5, "along b": 1.7}, "hole_density_of_states_mass_mₑ": 1.4, "effective_density_of_valence_states_at_300_K_per_cm3": 4.1e+19, "valence_top_at": "Γ", "distance_to_the_next_valence_band_eV": 0.26}, "structure": {"cell": {"a": 8.307, "b": 14.021, "c": 8.245, "beta": 108.78}, "sites": [["Fr", "2a", 0, 0, 0], ["Tl", "2d", 0, 0.5, 0.5], ["Tl", "4g", 0, 0.3294, 0], ["Tl", "4h", 0, 0.1581, 0.5], ["Br", "4i", 0.2806, 0, 0.7582], ["Br", "8j", 0.2313, 0.3222, 0.7317]], "relaxed_in": "r²SCAN+rVV10", "starting_structure": "a guess, made by putting other elements into another crystal's structure, with its cell estimated from like compounds, by learned potentials and a fit to DFT's volumes"}, "ground_state": {"method": "r²SCAN+rVV10", "program": "dft", "energy_above_hull_meV_per_atom": 45, "magnetic_order": "none"}, "run_times": {"this_property": ["r²SCAN+rVV10 single point with band energies, 6 runs (12 atoms, 3×3×3 k-mesh): from 7 s (bands at 39 k-points) to 25 s (bands at 320 k-points) on 16 vCPUs, summing to 1.9 min.", "BoltzTraP2, band interpolation and Boltzmann transport (12 atoms, 4 bands, 579 irreducible k-points): 17 s on 4 vCPUs (AMD EPYC).", "Together these used 31 vCPU-minutes."]}}